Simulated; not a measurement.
{"formula": "La3LuBeS7", "space_group": "P6_3", "property": "lattice thermal conductivity", "of": {"temperature_K": 600}, "method": {"name": "the phonons' Boltzmann equation with three-phonon, four-phonon and isotope scattering, and wave-like tunnelling between branches, on forces from r²SCAN", "program": "The DFT code, phono3py 4.13 and FourPhonon 1.3, with our own scripts for the force constants", "known_error": "In our test of r²SCAN near 300 K on 7 crystals with such strongly damped phonons, it was typically a factor of 1.4 from the measured value, and mostly too low."}, "notes": ["La and Lu are ordered here on sites with like surroundings, over which a real sample may mix them at random. The conductivity is the ordered model's. Scattering by disorder is left out, so the disordered alloy's may be several times lower, above all where it mixes unlike masses.", "The conductivity is a mean over directions, for the perfect lattice as it is at 0 K, whether or not that survives to this temperature.", "The force constants were fitted to the forces in 58 randomly displaced supercells, with Born charges found by perturbation theory with r²SCAN.", "The strongest bonds set the cubic forces' share, which says little of a loosely held atom.", "The carriers' medians are weighted by the heat that each mode carries, and that of the free path needn't be the product of the other two. These medians follow whichever modes still carry the heat, so more scattering can raise them.", "Branches are counted from the lowest at each wavevector.", "The phonons' mesh has 225 wavevectors, and a listed mode's share of the heat is that of all its equivalent wavevectors together. The modes nearest Γ also stand for the longer waves that the mesh misses, so their shares, and those of the lowest frequencies, depend on the mesh.", "Tunnelling between branches is in the conductivity, and is left out of the shares of the heat and of the medians.", "An element's sites are numbered in the order in which the structure lists them.", "Wavevectors q are in the reciprocal axes of the conventional cell.", "The remaining notes are on the crystal's structure and ground state.", "The gap in r²SCAN is typically 20 to 30% too narrow, by our tests."], "caution": "Some of these results are doubtful; see the notes after them.", "structure": {"cell": {"a": 10.272, "c": 6.22}, "sites": [["La", "6c", 0.1397, 0.3968, 0], ["Lu", "2a", 0, 0, 0.2971], ["Be", "2b", "1/3", "2/3", 0.4118], ["S", "2b", "1/3", "2/3", 0.7585], ["S", "6c", 0.085, 0.2364, 0.5492], ["S", "6c", 0.1151, 0.5944, 0.2806]], "relaxed_in": "r²SCAN", "starting_structure": "a calculated one from the Materials Project"}, "values": {"conductivity_W_per_m_K": 1.0, "conductivity_by_axis_W_per_m_K": {"a": 0.86, "b": 0.86, "c": 1.4}, "isotopically_pure_conductivity_W_per_m_K": 1.0, "conductivity_in_100_nm_grains_W_per_m_K": 0.86, "conductivity_by_axis_within_one_100_nm_grain_W_per_m_K": {"a": 0.71, "b": 0.71, "c": 1.2}, "frequency_below_which_heat_is_carried_in_100_nm_grains_cm-1": {"50%": 41, "90%": 140}, "percent_of_heat_by_the_lowest_three_branches_in_100_nm_grains": 66, "lattice_thermal_diffusivity_mm2_per_s": 0.61, "isochoric_heat_capacity_MJ_per_m3_K": 1.7, "heat_carriers": {"median_free_path_nm": 24, "median_speed_km_per_s": 2.3, "median_lifetime_ps": 7.4, "percent_of_heat_capacity_that_carries_half_the_heat": 0.39}, "frequency_below_which_heat_is_carried_cm-1": {"50%": 34, "90%": 113}, "percent_of_heat_by_frequency_cm-1": {"0 to 20": 13, "20 to 40": 44, "40 to 60": 20, "60 to 80": 5, "80 to 100": 4, "100 to 120": 4, "120 to 140": 2, "140 to 160": 3, "160 to 180": 1, "over 180": 4}, "percent_of_heat_by_branch": {"1": 21, "2": 25, "3": 27, "4": 2, "5": 2, "6": 1, "7 to 72": 22}, "modes_that_carry_the_most_heat": [{"branch": 3, "at": "q = (1/5, 0, 0)", "equivalent_wavevectors": 6, "frequency_cm-1": 33, "speed_km_per_s": 4.1, "lifetime_ps": 11, "percent_of_heat": 8.9}, {"branch": 3, "at": "q = (1/5, 0, 1/9)", "equivalent_wavevectors": 12, "frequency_cm-1": 41, "speed_km_per_s": 3.8, "lifetime_ps": 7.3, "percent_of_heat": 8.2}, {"branch": 3, "at": "q = (0, 0, 1/9)", "equivalent_wavevectors": 2, "frequency_cm-1": 26, "speed_km_per_s": 4.3, "lifetime_ps": 29, "percent_of_heat": 7.2}, {"branch": 1, "at": "q = (1/5, 0, 1/9)", "equivalent_wavevectors": 12, "frequency_cm-1": 23, "speed_km_per_s": 2.3, "lifetime_ps": 17, "percent_of_heat": 6.9}, {"branch": 2, "at": "q = (1/5, 0, 0)", "equivalent_wavevectors": 6, "frequency_cm-1": 20, "speed_km_per_s": 2.5, "lifetime_ps": 22, "percent_of_heat": 6.4}, {"branch": 2, "at": "q = (1/5, 0, 1/9)", "equivalent_wavevectors": 12, "frequency_cm-1": 24, "speed_km_per_s": 2.4, "lifetime_ps": 13, "percent_of_heat": 5.6}, {"branch": 1, "at": "q = (1/5, 0, 0)", "equivalent_wavevectors": 6, "frequency_cm-1": 19, "speed_km_per_s": 2.3, "lifetime_ps": 12, "percent_of_heat": 3.1}, {"branch": 2, "at": "q = (1/5, 0, 2/9)", "equivalent_wavevectors": 12, "frequency_cm-1": 35, "speed_km_per_s": 2.1, "lifetime_ps": 7.9, "percent_of_heat": 2.2}], "heat_capacity_weighted_anharmonic_linewidth_percent_of_frequency": 4.8, "cubic_forces_at_classical_thermal_displacements_percent_of_harmonic": 25, "four_phonon_percent_of_heat_carrying_phonons_scattering": 9, "tunnelling_percent_of_conductivity": 25}, "ground_state": {"method": "r²SCAN", "program": "dft", "energy_above_hull_meV_per_atom": 95, "magnetic_order": "none"}, "notes_on_the_results": {"notes": ["The conductivity would be 8% higher without four-phonon scattering, and unchanged in the relaxation-time approximation.", "Our own correction for the longest sound waves, which phono3py's mesh samples poorly, gives 14% of the conductivity.", "The grains' walls are taken to scatter every phonon. The conductivity in grains includes 0.27 W/(m K) of tunnelling, which was calculated again with the walls' scattering added to the modes' widths. The values by axis within one grain include tunnelling.", "Tunnelling isn't calculated again for the mean values without four-phonon scattering and with one isotope of each element, but is held at 0.26 W/(m K).", "By the fitted force constants, the lowest optical mode at Γ is 49 cm⁻¹, with 39% of its kinetic energy on La, 35% on Lu and 25% on S (18% on S2); and the lowest mode of the waves that double the cell, at M, is 36 cm⁻¹, moving the atoms mostly along c, with 54% of its kinetic energy on Lu, 28% on S (25% on S2) and 18% on La. Under 40 cm⁻¹ the fit can be off by tens of cm⁻¹, and can hide a weak instability. A mode can be low because its atoms are heavy, so these shares needn't show which atom is held most loosely.", "At 600 K its phonons are strongly damped. Heat then also shifts their frequencies, which is left out, and can change the value by a third or more.", "A separate calculation of its harmonic spectrum, by frozen waves, found no imaginary mode at its own wavevectors."]}, "run_times": {"this_property": ["Drawing of randomly displaced supercells: 2 s on 4 vCPUs (AMD EPYC).", "r²SCAN single point, 62 runs: from 13 s (72 atoms, 3 k-points) to 91 s (120 atoms, 9 k-points) on 16 vCPUs, summing to 33 min.", "r²SCAN DFPT permittivity and Born charges with their ground state (24 atoms, 45 k-points, further k-points of its own for the field's response): 89 s on 16 vCPUs (AMD EPYC).", "phono3py and FourPhonon, phonon Boltzmann transport with three-phonon scattering and randomly sampled four-phonon processes, after a fit of force constants to given forces (24 atoms, 225 three-phonon q-points): 2.9 min on 16 vCPUs (Intel Xeon).", "Together these used 9.9 vCPU-hours."]}}